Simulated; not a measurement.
{"formula": "Ca2BrClF2", "space_group": "P4mm", "property": "spin–orbit splittings at the band edges", "method": {"name": "r²SCAN with spin–orbit coupling", "program": "dft", "known_error": "In our tests on 11 semiconductors with no atom heavier than tellurium, r²SCAN's split-off energies were typically 5% under the measured ones (in Carrier and Wei, arXiv:cond-mat/0403409), while its gaps are usually too narrow, and its spin splittings have had only one test against measurement (Sakano et al., arXiv:1205.3005)."}, "notes": ["The bands, and so the gap, were made self-consistent with spin–orbit coupling, with no atom moved.", "The remaining notes are on the crystal's structure and ground state.", "The gap of a halide in r²SCAN+rVV10 is typically 25 to 35% too narrow, by our tests."], "caution": "The crystal's structure or ground state is in some doubt; see the notes after the results.", "values": {"r²SCAN_gap_without_the_coupling_eV": 5.91, "r²SCAN_gap_with_the_coupling_eV": 5.77, "valence_top_at": "Γ", "conduction_bottom_at": "Γ", "valence_split_off_energy_eV": 0.38, "valence_spin_splitting_meV": 0, "valence_spin_splitting_coefficient_α_eV_Å": "under 0.05", "conduction_spin_splitting_meV": 0, "conduction_spin_splitting_coefficient_α_eV_Å": "under 0.05"}, "structure": {"cell": {"a": 3.849, "c": 7.374}, "sites": [["Ca", "1a", 0, 0, 0], ["Ca", "1b", 0.5, 0.5, 0.3581], ["Br", "1a", 0, 0, 0.5437], ["Cl", "1b", 0.5, 0.5, 0.8558], ["F", "2c", 0.5, 0, 0.1845]], "relaxed_in": "r²SCAN+rVV10", "starting_structure": "a calculated one, made by putting other elements into a structure from the Materials Project or the Crystallography Open Database and relaxing it with the learned potential PET-OMat"}, "ground_state": {"method": "r²SCAN+rVV10", "program": "dft", "energy_above_hull_meV_per_atom": 6, "magnetic_order": "none"}, "notes_on_the_results": {"notes": ["Without the coupling, the valence edge at Γ has three levels within 43 meV. With it, the second pair of levels there lies 69 meV lower than the first, and the third 412 meV lower. That fits one threefold level which the crystal field has split, with a split-off energy of 376 meV, though the levels' orbitals weren't examined.", "Without the coupling, the conduction edge isn't a threefold level that lies clear of the other bands, so it gets no split-off energy.", "Spins at the valence edge: the band's two branches lie within 1 meV of each other. Near Γ they have no splitting that is linear in k, or one with a coefficient under 0.05 eV Å.", "Spins at the conduction edge: the band's two branches lie within 1 meV of each other. Near Γ they have no splitting that is linear in k, or one with a coefficient under 0.05 eV Å.", "The remaining notes are on the crystal's structure and ground state.", "The crystal's strongest bonds, judged by their lengths, formed layers before its relaxation, and now form a three-dimensional network."]}, "run_times": {"this_property": ["r²SCAN single point, 2 runs (6 atoms): 9 s (72 k-points) and 15 s (384 k-points) on 4 vCPUs (Intel Xeon).", "r²SCAN single point with band energies, 2 runs (6 atoms, 72 k-points): 7 s (bands at 16 k-points) and 11 s (bands at 78 k-points) on 4 vCPUs (Intel Xeon).", "r²SCAN+SOC single point with band energies (6 atoms, 72 k-points, with a search for the band edges over many further k-points): 11 s on 16 vCPUs (AMD EPYC).", "Together these used 5.7 vCPU-minutes."]}}